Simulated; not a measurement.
{"formula": "HfNiGa4", "space_group": "Cmcm", "property": "relaxed structure and formation energy", "method": {"name": "r²SCAN", "program": "dft", "known_error": "On alloys and other crystals with few anions or none in our tests, it missed measured formation enthalpies by 0.05 eV per atom and volumes by 1.5% on average. Its competing phases and elements may have used any of our builds. Put on one zero, their energies agreed within 0.13 meV per atom in nine of ten, but about one magnetic run in fifty ended in another state."}, "notes": ["A learned potential took the relaxation's first steps, and DFT finished it. No distortion of lower symmetry was looked for, except any that an order of spins or orbitals brings, so the crystal may be unstable against one.", "The values with spin–orbit coupling rest on a further run, with no atom moved. All the others leave it out.", "The hull is built from a list of measured and predicted phases of these elements, in the same method. Most of those were relaxed by a learned potential and then loosely by DFT, which in a few left the potential's cell as it was.", "In our tests the cohesive energies of 22 transition metals missed by 0.4 eV per atom on average, and a compound carries its elements' errors in proportion.", "The states at the Fermi level are averaged over about 0.1 eV.", "A label such as Ga1 counts that element's sites, in the structure's order.", "The formation energy is relative to hcp Hf, ferromagnetic fcc Ni and α-Ga.", "Our list of phases has no other structure of this formula, so none was compared."], "structure": {"cell": {"a": 3.911, "b": 14.631, "c": 6.512}, "sites": [["Hf", "4c", 0, 0.3811, 0.25], ["Ni", "4c", 0, 0.7251, 0.25], ["Ga", "4a", 0, 0, 0], ["Ga", "4c", 0, 0.5667, 0.25], ["Ga", "8f", 0, 0.1833, 0.0479]], "relaxed_in": "r²SCAN", "before_relaxation": {"source": "a calculated one from the Alexandria database", "space_group": "Cmcm", "cell": {"a": 3.935, "b": 14.774, "c": 6.637}, "sites": [["Hf", "4c", 0, 0.3805, 0.25], ["Ni", "4c", 0, 0.7253, 0.25], ["Ga", "4a", 0, 0, 0], ["Ga", "4c", 0, 0.5661, 0.25], ["Ga", "8f", 0, 0.1828, 0.0468]]}}, "values": {"formation_energy_eV_per_atom": -0.338, "energy_above_hull_meV_per_atom": 103, "cohesive_energy_eV_per_atom": 4.07, "band_gap_eV": 0.0, "states_at_fermi_level_per_eV_per_atom": 0.32, "unenhanced_sommerfeld_coefficient_mJ_per_K2_per_mol_of_atoms": 0.75, "density_g_per_cm3": 9.2, "volume_Å3_per_atom": 15.53, "magnetic_order": "none", "formation_energy_with_spin_orbit_eV_per_atom": -0.336, "band_gap_with_spin_orbit_eV": 0.0, "states_at_fermi_level_with_spin_orbit_per_eV_per_atom": 0.32, "dimensions_of_bonding": 3, "is_polar": false, "nearest_neighbours_Å": {"Ni–Ga": 2.32, "Ga–Ga": 2.63, "Hf–Ga": 2.72}, "neighbours": {"Hf": "13 Ga at 2.72 to 3.34 Å and 2 Ni at 3.01 Å", "Ni": "7 Ga (1 at 2.32, 2 at 2.36 and 4 at 2.44 Å) and 2 Hf at 3.01 Å", "Ga1": "8 Ga (2 at 2.70, 4 at 2.73 and 2 at 3.26 Å) and 4 Hf at 3.08 Å [distorted cuboctahedron]", "Ga2": "1 Ni at 2.32 Å, 3 Hf (1 at 2.72 and 2 at 3.34 Å) and 8 Ga (4 at 2.73 and 4 at 2.91 Å)", "Ga3": "3 Ni (1 at 2.36 and 2 at 2.44 Å), 6 Ga at 2.63 to 2.91 Å and 3 Hf (2 at 2.91 and 1 at 3.18 Å)"}, "shortest_distances_of_other_pairs_Å": {"Ni–Ni": 3.87, "Hf–Hf": 3.91}, "lowest_mixture_of_other_formulas": [{"formula": "Ni2Ga3", "space_group": "P-3m1", "share_of_atoms": 0.417, "formation_energy_eV_per_atom": -0.426, "structure_is_from": "the Materials Project"}, {"formula": "HfGa3", "space_group": "I4/mmm", "share_of_atoms": 0.333, "formation_energy_eV_per_atom": -0.412, "structure_is_from": "the Materials Project"}, {"formula": "HfGa2", "space_group": "I4_1/amd", "share_of_atoms": 0.25, "formation_energy_eV_per_atom": -0.501, "structure_is_from": "the Materials Project"}], "energy_above_that_mixture_meV_per_atom": 103}, "notes_on_the_results": {"notes": ["No lower state came from starting with parallel or opposed spins."]}, "run_times": {"relaxation_and_ground_state": ["The learned potential PET-OMat, first guess at the structure, which DFT may not use (12 atoms): 8 s on 4 vCPUs (AMD EPYC).", "r²SCAN single point, 9 runs (12 atoms): from 22 s (192 k-points, light settings) to 66 s (162 k-points, spin-polarised, light settings) on 4 vCPUs (Intel Xeon), summing to 5.6 min.", "r²SCAN single point, 4 runs (24 atoms, spin-polarised, light settings): from 32 s (100 k-points) to 44 s (96 k-points) on 16 vCPUs (Intel Xeon), summing to 2.5 min.", "r²SCAN relaxation, 2 runs (12 atoms): 20 s (240 k-points, 6 steps) and 25 s (480 k-points, 4 steps) on 16 vCPUs (Intel Xeon).", "r²SCAN single point with band energies (12 atoms, 240 k-points, bands at 217 k-points): 26 s on 16 vCPUs (Intel Xeon).", "r²SCAN single point with density of states (12 atoms, 135 k-points, 1,080-point k-mesh for the density of states): 20 s on 16 vCPUs (Intel Xeon).", "r²SCAN+SOC single point with density of states (12 atoms, 135 k-points, 1,080-point k-mesh for the density of states): 71 s on 16 vCPUs (Intel Xeon).", "Together these used 1.8 vCPU-hours."]}}